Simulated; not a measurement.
{"formula": "RbC8", "space_group": "Fddd", "property": "relaxed structure and ground state", "method": {"name": "revPBE+D3", "program": "dft", "in_general": "The crystal is relaxed with density functional theory in a plane-wave PAW code, using revPBE+D3, with spin. That is revPBE, a GGA functional, with the D3(BJ) correction for dispersion forces. DFT starts from a learned potential's guess (PET-MAD or PET-OMat) where that lies near the starting structure, and from the starting structure too where the guess goes far. A few collinear magnetic orders are tried wherever a moment survives, and the relaxation keeps the starting symmetry unless such an order lowers it. All this is at 0 K, for perfectly ordered crystals, without zero-point energy, spin–orbit coupling or a Hubbard U."}, "values": {"volume_Å3_per_atom": 13.32, "density_g_per_cm3": 2.51, "formation_energy_eV_per_atom": 0.005, "band_gap_eV": 0.0, "magnetic_order": "none"}, "structure": {"origin_choice": 2, "cell": {"a": 4.972, "b": 8.612, "c": 22.407}, "sites": [["Rb", "8a", 0.125, 0.125, 0.125], ["C", "32h", 0.1249, 0.2917, 0], ["C", "32h", 0.125, 0.2917, 0.5011]], "relaxed_in": "revPBE+D3", "starting_structure": "a calculated one from the Alexandria database", "before_relaxation": {"space_group": "Fddd", "origin_choice": 2, "cell": {"a": 4.96, "b": 8.593, "c": 22.802}, "sites": [["Rb", "8a", 0.125, 0.125, 0.125], ["C", "32h", 0.125, 0.2916, 0], ["C", "32h", 0.1249, 0.2917, 0.501]]}}, "notes_on_the_results": {"notes": ["Relaxed RbC₈: space group Fddd, 18 atoms in the primitive cell, 13.32 Å³ per atom, 2.51 g/cm³", "Neighbours: Rb has 12 C (8 at 3.15 and 4 at 3.17 Å). C1 has 3 C (1 at 1.43 and 2 at 1.44 Å) and 2 Rb at 3.15 Å. C2 has 3 C (1 at 1.43 and 2 at 1.44 Å) and 1 Rb at 3.17 Å.", "Formation energy: 0.005 eV per atom, from bcc Rb (space group Im-3m) and graphite (space group P6_3/mmc).", "Magnetism: no moments survive from a start with parallel spins.", "Band gap (revPBE+D3): none, so it is a metal. The density of states at the Fermi level, averaged over about 0.1 eV, is 0.22 per eV per atom."]}, "run_times": {"this_calculation": ["The learned potential PET-MAD, first guess at the structure, which DFT may not use (18 atoms): 13 s on 4 vCPUs (AMD EPYC).", "revPBE+D3 single point, 4 runs (18 atoms): from 6 s (160 k-points, light settings) to 12 s (160 k-points, spin-polarised, light settings) on 4 vCPUs (AMD EPYC), summing to 38 s.", "revPBE+D3 relaxation (18 atoms, 243 k-points, 6 steps): 8 s on 16 vCPUs (Intel Xeon).", "revPBE+D3 single point with band energies (18 atoms, 225 k-points, bands at 176 k-points): 10 s on 16 vCPUs (Intel Xeon).", "s-dftd3, D3 dispersion energies at several volumes (18 atoms): 1 s on 4 vCPUs (AMD EPYC).", "Together these used 8.3 vCPU-minutes."]}}